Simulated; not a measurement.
{"material": "amorphous SiO₂/largely crystalline HfO₂ with an oxide layer of 50% Tb and 50% Tm", "family": "dipole layers between amorphous silica and largely crystalline hafnia", "design": {"dopant": "Tb", "codopant": "Tm", "share": 50}, "added_cations_1e14_per_cm2": {"Tb": 3.63, "Tm": 3.63}, "method": "Learned potentials made this structure. NEP89 quenched the two films, and PET-MAD relaxed them, and then, with every mass set to 25 u, melted the middle of the stack at 5000 K, held it at 3200 K for 4.5 ps, cooled it to 1400 K in 9 ps and then to 100 K, and relaxed it. r²SCAN in our DFT code at 500 eV (PAW, Γ point, dipole correction) then relaxed it for up to 12 steps, towards 0.12 eV/Å. Atoms tagged 0 stayed where the potentials put them, and those tagged 2 moved as one body. The undoped stacks' and crystalline oxides' values were calculated beforehand in our DFT code, with the same PAW files. A threshold shift is the vacuum step of a blank, which is the same stack with a layer of HfO₂, less this stack's. The learned potential is poor for open 4f shells, so it melted Y in place of Tb, and only the DFT relaxation tells the two apart. There Tb is trivalent, with its 4f electrons held in the core, so their levels are left out of the gap. The learned potential is poor for open 4f shells, so it melted Lu in place of Tm, and only the DFT relaxation tells the two apart. There Tm is trivalent, with its 4f electrons held in the core, so their levels are left out of the gap.", "check_against_measurements": "This method missed its check: for six elements, differences between mean shifts were 0.32 V off, where 0.25 was allowed and predicting no change gives 0.44. That supports a large change's direction, and not its size. The other quantities are unchecked. No measured shift was compared for Tb. No measured shift was compared for Tm.", "limits": "There is no silicon channel, gate metal or fixed charge, and the layer was put at the interface by hand. The potentials have no explicit long-range electrostatics. PET-MAD's energies favour large dipoles more than r²SCAN's do, so it probably exaggerates differences between layers. The slab's free faces can set its gap. The melt's height is fixed by an assumed volume for each oxide, which the added thickness mostly repeats.", "note": "This is one small glass. Its step scatters from glass to glass by 0.6 to 1.2 V, depending on the layer, so only the mean of many is a prediction. A state's shares are as our DFT code divides it among the atoms, and another division would give other shares.", "caution": "Some of these results are doubtful; see the notes after them.", "zero_of_the_shifts": "The blank only adds HfO₂ to HfO₂, which should shift nothing, yet its vacuum step lies 0.26 ± 0.05 V from that of the stack with no layer, for an unknown cause. So the zero of these shifts is unsure by about that much, and those from the blank were mostly more negative than the measured ones.", "threshold_shift_of_all_cells_V": {"mean": -0.295, "standard_error": 0.077, "cells": 128, "mean_from_the_stack_with_no_layer": -0.03}, "r2SCAN": {"vacuum_step_hafnia_less_silica_eV": -0.954, "slab_gap_eV": 4.046, "highest_filled_state_shares": {"O": 0.95, "Si": 0.0, "Hf": 0.05, "Tb": 0.0, "Tm": 0.0}, "lowest_empty_state_shares": {"O": 0.56, "Si": 0.03, "Hf": 0.06, "Tb": 0.24, "Tm": 0.12}, "threshold_shift_V": -0.217, "largest_force_left_eV_per_angstrom": 0.101, "dopants": {"Tb": {"effective_coordination_number": 5.24, "oxygen_bond_angstrom": 2.269, "share_of_its_oxygens_on_Si": 0.19, "share_of_its_oxygens_on_Hf": 0.67}, "Tm": {"effective_coordination_number": 5.11, "oxygen_bond_angstrom": 2.2, "share_of_its_oxygens_on_Si": 0.39, "share_of_its_oxygens_on_Hf": 0.5}}, "Si_O_Si_bridges": 44, "oxygens_on_one_Si": 8, "O_O_bonds": 0}, "structure_from_the_learned_potentials": {"cell_angstrom": [10.5, 10.5, 29.0], "elements": "O O O O O Si Si O O O O O O O Si O O Si O O O Si Si Si Si O O Si O O O Si O Si O O O O O O O Si O O O Si O Si O O Si Si O O Si O Si O O Si Si O O O Si O Si O O Si O Si Hf Hf Hf Hf Hf O O O O Hf O O Hf O Hf Hf Hf O O O O Hf O Hf O O O O O O O O O O O O O O O Hf Hf O Hf O Hf O O O Hf O Hf O O O O Hf O Hf O Hf Hf Hf O O O O O O O O O Hf Tb O Tm O O O O O Tm Tb O Tb O O O Tm Tb O O Tm", "tags": "11101111001111100001111010001011000001101101100001000001001011000110000121212121212221212211122211122221221121121221221211112211111121221221221111111111111111111111", "positions_angstrom": [[2.911, 8.412, 13.169], [2.516, 7.806, 10.468], [2.186, 4.867, 9.999], [6.349, 4.383, 5.677], [6.753, 8.946, 9.297], [3.472, 7.777, 11.779], [2.534, 4.898, 11.579], [4.969, 8.205, 11.333], [3.03, 7.819, 6.03], [0.044, 4.913, 8.408], [10.44, 0.47, 9.633], [8.109, 4.544, 11.52], [9.121, 1.509, 14.191], [0.306, 6.423, 14.979], [1.074, 0.817, 10.708], [4.617, 9.996, 6.198], [5.6, 1.878, 5.684], [1.66, 4.864, 8.464], [2.139, 3.711, 7.432], [3.45, 6.17, 12.159], [7.524, 7.791, 11.585], [8.058, 2.756, 14.784], [2.463, 8.978, 9.35], [7.954, 4.515, 5.942], [6.329, 7.896, 10.518], [3.749, 8.804, 8.378], [10.024, 2.492, 7.363], [2.183, 3.877, 5.811], [6.693, 2.892, 9.838], [4.959, 3.397, 7.757], [1.264, 5.062, 12.582], [8.002, 3.152, 10.765], [3.728, 3.622, 5.381], [8.817, 10.15, 6.078], [9.662, 0.844, 5.346], [1.021, 2.878, 5.216], [1.15, 9.013, 8.376], [8.725, 4.168, 14.321], [6.327, 6.636, 9.433], [2.187, 6.271, 7.869], [1.825, 2.232, 10.682], [3.346, 2.183, 11.356], [5.723, 0.973, 8.156], [9.532, 8.636, 10.047], [2.295, 10.267, 10.338], [6.803, 7.678, 8.228], [1.872, 5.429, 5.402], [10.202, 9.527, 8.86], [5.679, 7.827, 7.059], [3.404, 1.118, 12.539], [5.149, 3.364, 6.129], [10.038, 2.383, 5.735], [9.385, 9.998, 7.579], [8.171, 4.303, 7.557], [5.798, 0.552, 6.574], [4.317, 2.026, 10.07], [9.48, 3.697, 8.305], [8.848, 3.365, 5.195], [8.304, 1.908, 11.793], [4.233, 8.568, 6.864], [8.997, 8.505, 11.611], [9.264, 3.077, 9.744], [7.244, 10.468, 6.194], [8.555, 5.945, 5.425], [9.135, 7.288, 6.144], [3.513, 3.685, 11.954], [5.434, 2.359, 8.967], [8.223, 7.359, 7.503], [0.26, 7.228, 6.322], [1.817, 6.752, 6.357], [8.934, 8.699, 5.343], [9.255, 0.909, 12.628], [0.984, 1.279, 23.368], [5.12, 4.718, 19.612], [3.579, 3.03, 22.284], [0.016, 8.235, 19.716], [8.827, 6.529, 22.26], [3.851, 1.096, 18.085], [2.462, 4.778, 21.988], [6.37, 2.979, 19.864], [7.707, 4.78, 21.976], [10.175, 1.119, 16.276], [4.95, 3.034, 23.757], [7.392, 10.024, 23.794], [6.244, 1.278, 23.38], [9.082, 10.044, 20.103], [3.58, 6.531, 22.281], [7.809, 3.026, 18.452], [8.825, 10.029, 22.259], [2.136, 3.027, 23.805], [1.149, 0.906, 17.841], [3.773, 4.792, 18.085], [1.147, 5.118, 17.692], [6.244, 4.779, 23.377], [10.194, 3.029, 23.735], [0.988, 4.777, 23.37], [9.106, 8.286, 18.286], [6.331, 10.02, 19.766], [9.156, 1.293, 18.246], [4.989, 1.286, 21.798], [4.989, 8.28, 21.797], [7.393, 6.529, 23.791], [2.134, 6.53, 23.797], [8.706, 10.062, 16.429], [7.708, 8.279, 21.973], [10.236, 1.283, 21.779], [6.547, 1.304, 17.909], [9.097, 3.006, 20.137], [10.237, 8.283, 21.78], [1.102, 3.026, 19.481], [6.327, 6.55, 19.812], [6.246, 8.277, 23.375], [7.842, 6.453, 18.359], [7.392, 3.03, 23.793], [0.988, 8.28, 23.368], [3.912, 3.002, 20.159], [3.577, 10.032, 22.28], [4.948, 10.032, 23.752], [1.147, 10.008, 19.979], [2.133, 10.03, 23.801], [2.529, 10.002, 18.522], [9.117, 6.501, 20.085], [5.141, 1.323, 19.669], [3.802, 10.014, 20.151], [10.195, 6.53, 23.735], [4.948, 6.531, 23.757], [8.485, 2.776, 16.374], [5.256, 8.26, 19.691], [0.344, 0.807, 12.203], [2.597, 6.47, 18.206], [6.534, 8.255, 17.846], [0.081, 4.772, 19.648], [8.825, 3.03, 22.26], [0.034, 1.311, 19.713], [2.461, 1.282, 21.985], [10.236, 4.778, 21.782], [4.517, 9.966, 15.41], [2.463, 8.283, 21.987], [4.987, 4.784, 21.797], [1.261, 8.337, 17.904], [10.192, 10.035, 23.734], [7.708, 1.279, 21.982], [6.623, 4.732, 18.068], [7.887, 10.036, 18.368], [9.578, 5.458, 12.756], [1.181, 6.528, 19.802], [9.922, 4.776, 16.176], [9.932, 7.546, 12.459], [3.808, 6.556, 20.026], [6.539, 2.328, 14.682], [0.602, 2.905, 16.095], [3.239, 6.78, 16.015], [2.195, 6.578, 14.165], [4.96, 8.097, 16.245], [8.53, 6.568, 16.447], [2.351, 2.965, 17.46], [0.813, 10.237, 15.329], [3.299, 1.981, 15.606], [9.137, 4.687, 18.231], [5.225, 1.371, 16.069], [10.017, 8.261, 16.189], [3.872, 8.373, 18.111], [8.725, 9.904, 12.418], [2.741, 0.305, 14.339]]}, "structure_after_r2SCAN": {"cell_angstrom": [10.5, 10.5, 29.0], "elements": "O O O O O Si Si O O O O O O O Si O O Si O O O Si Si Si Si O O Si O O O Si O Si O O O O O O O Si O O O Si O Si O O Si Si O O Si O Si O O Si Si O O O Si O Si O O Si O Si Hf Hf Hf Hf Hf O O O O Hf O O Hf O Hf Hf Hf O O O O Hf O Hf O O O O O O O O O O O O O O O Hf Hf O Hf O Hf O O O Hf O Hf O O O O Hf O Hf O Hf Hf Hf O O O O O O O O O Hf Tb O Tm O O O O O Tm Tb O Tb O O O Tm Tb O O Tm", "tags": "11101111001111100001111010001011000001101101100001000001001011000110000121212121212221212211122211122221221121121221221211112211111121221221221111111111111111111111", "positions_angstrom": [[2.936, 8.258, 13.086], [2.549, 7.724, 10.407], [2.285, 4.765, 9.936], [6.349, 4.383, 5.677], [6.774, 8.898, 9.343], [3.511, 7.647, 11.7], [2.606, 4.744, 11.506], [5.024, 8.086, 11.344], [3.03, 7.819, 6.03], [0.044, 4.913, 8.408], [10.425, 0.451, 9.643], [8.046, 4.486, 11.518], [9.126, 1.201, 14.081], [0.337, 6.061, 14.757], [1.087, 0.749, 10.706], [4.617, 9.996, 6.198], [5.6, 1.878, 5.684], [1.66, 4.864, 8.464], [2.139, 3.711, 7.432], [3.506, 6.037, 12.052], [7.588, 7.594, 11.541], [8.101, 2.473, 14.621], [2.458, 8.933, 9.332], [7.954, 4.515, 5.942], [6.371, 7.782, 10.511], [3.749, 8.804, 8.378], [10.024, 2.492, 7.363], [2.183, 3.877, 5.811], [6.668, 2.849, 9.844], [4.959, 3.397, 7.757], [1.308, 4.9, 12.452], [7.983, 3.105, 10.754], [3.728, 3.622, 5.381], [8.817, 10.15, 6.078], [9.662, 0.844, 5.346], [1.021, 2.878, 5.216], [1.15, 9.013, 8.376], [8.828, 3.84, 14.135], [6.324, 6.58, 9.379], [2.187, 6.271, 7.869], [1.819, 2.17, 10.715], [3.371, 2.065, 11.321], [5.723, 0.973, 8.156], [9.563, 8.536, 9.979], [2.29, 10.2, 10.333], [6.803, 7.678, 8.228], [1.872, 5.429, 5.402], [10.202, 9.527, 8.86], [5.679, 7.827, 7.059], [3.482, 0.927, 12.416], [5.149, 3.364, 6.129], [10.038, 2.383, 5.735], [9.385, 9.998, 7.579], [8.171, 4.303, 7.557], [5.798, 0.552, 6.574], [4.264, 1.978, 9.985], [9.48, 3.697, 8.305], [8.848, 3.365, 5.195], [8.343, 1.83, 11.728], [4.233, 8.568, 6.864], [9.038, 8.367, 11.532], [9.254, 3.08, 9.739], [7.244, 10.468, 6.194], [8.555, 5.945, 5.425], [9.135, 7.288, 6.144], [3.58, 3.552, 11.947], [5.422, 2.35, 8.951], [8.223, 7.359, 7.503], [0.26, 7.228, 6.322], [1.817, 6.752, 6.357], [8.934, 8.699, 5.343], [9.253, 0.754, 12.5], [1.132, 0.839, 23.087], [5.251, 4.29, 19.341], [3.726, 2.589, 22.002], [0.162, 7.815, 19.441], [8.974, 6.089, 21.979], [3.985, 0.668, 17.807], [2.61, 4.338, 21.706], [6.499, 2.549, 19.636], [7.855, 4.34, 21.694], [10.242, 0.739, 16.046], [5.097, 2.593, 23.476], [7.539, 9.583, 23.512], [6.391, 0.837, 23.098], [9.231, 9.624, 19.828], [3.727, 6.091, 21.999], [7.934, 2.61, 18.239], [8.972, 9.589, 21.978], [2.283, 2.586, 23.523], [1.269, 0.485, 17.578], [3.911, 4.376, 17.805], [1.28, 4.703, 17.42], [6.392, 4.339, 23.096], [10.341, 2.588, 23.454], [1.136, 4.336, 23.089], [9.222, 7.871, 18.033], [6.468, 9.591, 19.525], [9.278, 0.875, 17.985], [5.136, 0.845, 21.517], [5.137, 7.839, 21.515], [7.54, 6.089, 23.51], [2.282, 6.089, 23.516], [8.755, 9.67, 16.173], [7.856, 7.838, 21.691], [10.384, 0.842, 21.497], [6.671, 0.884, 17.68], [9.246, 2.565, 19.874], [10.384, 7.843, 21.499], [1.23, 2.607, 19.222], [6.462, 6.138, 19.558], [6.393, 7.836, 23.094], [7.967, 6.032, 18.123], [7.54, 2.59, 23.512], [1.135, 7.84, 23.086], [4.035, 2.568, 19.861], [3.725, 9.592, 21.998], [5.096, 9.592, 23.47], [1.296, 9.574, 19.707], [2.281, 9.589, 23.52], [2.661, 9.578, 18.236], [9.269, 6.084, 19.821], [5.271, 0.893, 19.4], [3.936, 9.578, 19.863], [10.342, 6.09, 23.453], [5.096, 6.09, 23.475], [8.558, 2.452, 16.191], [5.38, 7.839, 19.415], [0.363, 0.655, 12.182], [2.743, 6.048, 17.937], [6.654, 7.85, 17.595], [0.231, 4.36, 19.393], [8.973, 2.59, 21.979], [0.178, 0.88, 19.442], [2.608, 0.841, 21.704], [10.384, 4.337, 21.501], [4.599, 9.581, 15.195], [2.611, 7.842, 21.706], [5.134, 4.344, 21.516], [1.383, 7.923, 17.618], [10.34, 9.595, 23.452], [7.855, 0.838, 21.701], [6.747, 4.303, 17.84], [7.998, 9.619, 18.13], [9.62, 5.337, 12.703], [1.329, 6.113, 19.531], [10.04, 4.372, 15.98], [10.005, 7.474, 12.417], [3.948, 6.129, 19.744], [6.579, 2.082, 14.494], [0.689, 2.492, 15.842], [3.353, 6.396, 15.786], [2.231, 6.354, 14.015], [5.124, 7.689, 15.955], [8.605, 6.151, 16.207], [2.468, 2.556, 17.218], [0.864, 9.838, 15.106], [3.396, 1.586, 15.377], [9.261, 4.281, 18.008], [5.319, 0.985, 15.852], [10.083, 7.893, 15.952], [4.003, 7.949, 17.825], [8.672, 9.788, 12.226], [2.792, -0.068, 14.132]]}, "notes_on_the_results": {"known_limit": "Where our DFT code holds a lanthanide's 4f shell in the core, it uses pslibrary's PAW files with an added f projector. That projector was set by agreement with VASP, so a repeat in VASP isn't wholly independent. "}, "run_times": ["melt and quench of 2 cells with the learned potential PET-MAD, 64 runs (164 atoms): 1,967 to 5,433 s each on 4 vCPUs (AMD EPYC, Intel Xeon).", "r²SCAN relaxation in our DFT code, 128 runs (164 atoms): 155 to 978 s each on 16 vCPUs (AMD EPYC, Intel Xeon).", "HSE06 single point in our DFT code, 4 runs (164 atoms): 608 to 1,750 s each on 16 vCPUs (AMD EPYC, Intel Xeon)."]}